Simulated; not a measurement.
{"formula": "Pb2Pa2S7", "space_group": "Imm2", "property": "effective masses", "method": {"name": "r²SCAN without spin–orbit coupling or phonons, as the bare bands' conductivity masses, averaged over each edge's carriers at 300 K", "program": "The DFT code and BoltzTraP2 26.3.1"}, "notes": ["A carrier's mass is the harmonic mean over directions.", "The distance to the next band is the least at one k-point, among the states within 0.1 eV of the edge.", "In reality an actinide's 5f bands are much changed by spin–orbit coupling and by correlation, which are left out, so the figures for any edge that is made of them are only a rough guide.", "Coordinates of k are in the reciprocal axes of the conventional cell.", "The remaining notes are on the crystal's structure and ground state.", "Few compounds of Pa have been made, so a missing competing phase is likelier than usual.", "Without spin–orbit coupling, the gap in r²SCAN of a compound of Pb, Bi or Po can be far wider than the real one, as it is in PbTe and Bi₂Te₃.", "With spin–orbit coupling a gap in r²SCAN is usually too narrow, so it needn't be nearer the real one than the gap without."], "caution": "Some of these results are doubtful; see the notes after them.", "structure": {"cell": {"a": 3.9, "b": 15.024, "c": 8.713}, "sites": [["Pb", "2a", 0, 0, 0], ["Pb", "2b", 0, 0.5, 0.0144], ["Pa", "4d", 0, 0.243, 0.24], ["S", "2a", 0, 0, 0.3032], ["S", "4d", 0, 0.1345, 0.7268], ["S", "4d", 0, 0.3161, 0.9327], ["S", "4d", 0, 0.344, 0.5549]], "relaxed_in": "r²SCAN", "starting_structure": "a calculated one from the Alexandria database"}, "values": {"electron_mass_mₑ": 10, "electron_masses_by_direction_mₑ": {"along a": 5.5, "along c": 14, "along b": 27}, "electron_density_of_states_mass_mₑ": 16, "effective_density_of_conduction_states_at_300_K_per_cm3": 1.7e+21, "conduction_bottom_at": "near k = (0.45, 0.5, 0.5)", "distance_to_the_next_conduction_band_eV": 0.01, "hole_mass_mₑ": 0.5, "hole_masses_by_direction_mₑ": {"along c": 0.26, "along a": 0.47, "along b": 26}, "hole_density_of_states_mass_mₑ": 1.1, "effective_density_of_valence_states_at_300_K_per_cm3": 2.7e+19, "valence_top_at": "Γ", "distance_to_the_next_valence_band_eV": 0.18}, "ground_state": {"method": "r²SCAN", "program": "dft", "energy_above_hull_meV_per_atom": 26, "magnetic_order": "none"}, "notes_on_the_results": {"notes": ["HSE06 puts the conduction bottom near k = (0.42, 0, 0.59), so the electrons' masses may differ from these."], "on_the_method": {"known_error": "We have no test on bands as narrow as its electrons', whose masses depend strongly on the functional, and whose real carriers often hop as small polarons."}}, "run_times": {"this_property": ["r²SCAN single point with band energies, 2 runs (11 atoms, 80 k-points): 22 s (bands at 1 k-point) and 29 s (bands at 48 k-points) on 4 vCPUs (Intel Xeon).", "r²SCAN single point with band energies, 5 runs (11 atoms, 80 k-points): from 14 s (bands at 262 k-points) to 42 s (bands at 249 k-points) on 16 vCPUs, summing to 1.9 min.", "BoltzTraP2, band interpolation and Boltzmann transport (11 atoms, 11 bands, 770 irreducible k-points): 24 s on 4 vCPUs (AMD EPYC).", "Together these used 36 vCPU-minutes."]}}